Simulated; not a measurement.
{"formula": "K2NaNpCl6", "space_group": "P2_1/c", "property": "refractive index and optical absorption", "method": {"name": "r²SCAN+rVV10 by independent particles, moved to HSE06's gap, without excitons, local fields, phonons or spin–orbit coupling", "program": "dft", "known_error": "We have no test on magnets, and in our tests on 54 other crystals with direct gaps over 1.2 eV, it missed the refractive index measured below the gap by 3% on average."}, "notes": ["Spin–orbit coupling, which is left out, splits a partly filled f shell, and may change the gap and this spectrum markedly.", "The onsets share the error of HSE06's gap. We have no test on such magnets, and in our tests on four magnetic dioxides of actinides HSE06 missed the measured gap by 0.3 eV on average.", "Coordinates of k are in the reciprocal axes of the conventional cell.", "The remaining notes are on the crystal's structure and ground state.", "A partly filled 5f shell has several states in r²SCAN, and a calculation can end in one that is up to 0.1 eV per atom above the lowest, with another gap and another ranking of the magnetic orders.", "The ground state's moments on neptunium are the spins alone, without the orbital moments that spin–orbit coupling brings. The real moments on neptunium, and their order, may be quite different, or they may vanish.", "r²SCAN puts the filled 5f levels of neptunium too high and the empty ones too low, so the real gap may be much wider than r²SCAN's, as it was by 1.5 to 2 eV in our tests of three dioxides.", "With spin–orbit coupling a gap in r²SCAN+rVV10 is usually too narrow, so it needn't be nearer the real one than the gap without.", "r²SCAN+rVV10 can choose the wrong magnetic order, or give one to a crystal that really has none."], "caution": "Some of these results are doubtful; see the notes after them.", "values": {"refractive_index_at_long_wavelengths": 1.63, "electronic_permittivity": 2.67, "refractive_index_at_589_nm": 1.65, "refractive_index_at_589_nm_by_polarisation": {"at 15° from a": 1.64, "at 49° from c": 1.65, "along b": 1.66}, "birefringence_at_long_wavelengths": 0.016, "birefringence_at_589_nm": 0.019, "abbe_number": 45, "onset_of_direct_absorption_at_1_per_μm_eV": 4.99, "onset_above_band_gap_eV": 1.18, "onset_of_direct_absorption_at_10_per_μm_eV": 5.09, "direct_absorption_at_589_nm_per_μm": 0, "efficiency_of_an_ideal_solar_cell_0.5_μm_thick_by_direct_absorption_percent": 0.0}, "structure": {"cell": {"a": 7.125, "b": 7.708, "c": 12.473, "beta": 123.74}, "sites": [["K", "4e", 0.2198, 0.0807, 0.7497], ["Na", "2a", 0, 0, 0], ["Np", "2d", 0.5, 0, 0.5], ["Cl", "4e", 0.1311, 0.1925, 0.4417], ["Cl", "4e", 0.2606, 0.6975, 0.4447], ["Cl", "4e", 0.364, 0.0391, 0.2491]], "relaxed_in": "r²SCAN+rVV10", "starting_structure": "a calculated one from the Alexandria database"}, "ground_state": {"method": "r²SCAN+rVV10", "program": "dft", "energy_above_hull_meV_per_atom": 41, "magnetic_order": "ferromagnetic", "kind_of_order_is_decided_in_this_method": false}, "notes_on_the_results": {"notes": ["Every transition is moved up by 1.91 eV, which makes the least direct gap 3.82 eV, as in HSE06. That is also its band gap.", "The transition across r²SCAN+rVV10's least direct gap, at the zone-boundary point k = (0.5, 0, 0), is forbidden or nearly so: its Kane energy 2|p|²/m is under 0.01 eV. No transition at that point up to 3.0 eV higher has a mean Kane energy of 1 eV.", "Direct absorption that is under 1 per μm, but can still matter in a thick piece, begins at the least direct gap of 3.82 eV.", "Some polarisation reaches 1 per μm at 4.98 eV, and at 5.16 eV all of them do, a spread of 0.19 eV. The first polarisation lies along b and the last at 8° from a, 90° apart.", "Up to 11 eV, the mean ε₂, smoothed by 0.1 eV, has peaks of 1.3 at 5.3 eV, 0.54 at 7.1 eV and 3.3 at 8.8 eV.", "The shift exceeds the gap that it corrects, so the strength of the absorption near the edge is uncertain. Where that absorption is strong, the index is uncertain too, even at long wavelengths. In a magnet one shift for all transitions is crude, and those within an ion's own shell, which colour many such crystals, are missing. With Np, spin–orbit coupling could lower the edge by anything from almost nothing to about 1.2 eV, and no value from this spectrum is corrected for that. If p, d or f levels of Np form a band edge, spin–orbit coupling mixes them, which can brighten a weak or forbidden transition, though not one that parity forbids, and can shrink the spread between polarisations. r²SCAN+rVV10 misplaces the f levels of Np, so the transitions from or to them are unreliable.", "The remaining notes are on the crystal's structure and ground state.", "The magnetic order is undecided, since the lowest states are too close to rank with confidence. The spins lie 7.1 Å or more apart and hardly couple, so they would be paramagnetic at all but the lowest temperatures."]}, "run_times": {"this_property": ["HSE06 single point with band energies, 2 runs (20 atoms, 18 k-points, bands at 8 k-points, spin-polarised): 5.3 to 10 min each on 32 vCPUs (Intel Xeon).", "PBEsol+U single point, 2 runs (20 atoms, 4 k-points, spin-polarised): 29 s to 5.6 min each on 4 vCPUs (Intel Xeon).", "PBEsol+U search for the lowest filling of the orbitals (20 atoms, 4 k-points, spin-polarised, light settings): 7.2 min on 4 vCPUs (Intel Xeon).", "r²SCAN+rVV10 single point with independent-particle optics, 2 runs (20 atoms, 96 k-points, spin-polarised): 5.0 min (1 k-point for the optics, 61 empty bands) and 29 min (125 empty bands, k·p interpolation between the k-points) on 16 vCPUs (Intel Xeon).", "Together these used 18 vCPU-hours."]}}